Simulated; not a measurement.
{"step": "Ti(NH3)CpCl3* → Ti(NH2)CpCl3* + H*", "abbreviations": {"Cp": "cyclopentadienyl, C5H5"}, "face": "TiN(100)", "about": "Part of a network of reactions for the thermal atomic layer deposition of TiN on itself. The slab was cut from the crystal at rev-vdW-DF2's lattice (a = 4.230 Å), and is 6.4 Å thick, with its lowest 50% of atoms held and N and Ti outermost. In rev-vdW-DF2 it had the lowest surface energy of 6 endings with the film's own formula, of 6 low-index faces that aren't polar, each in its smallest cell. In rev-vdW-DF2's tests of this slab with Cl, CO and an adatom, a finer k-mesh than the energies' moved an energy of adsorption by up to 0.03 eV (1.4%), a wider cell (where the site was the same) by 0.010 eV (0.5%), and more held layers by 0.12 eV (6.2%), where the percentages are of those energies' mean size. Its low work function can bring the program's warning of density in the vacuum, but 7.5 Å more vacuum moved the energies of NH₃, NH₂ and Br by under 0.001 eV (0.1% of their binding). Vibrations are taken on a rigid slab, so by the reduced mass the stretch of a bond to one of its N, other than H's, can be a quarter or more too low.", "method": "Plane-wave PAW DFT in our DFT code. rev-vdW-DF2 made the structures and vibrations, from starts that learned potentials proposed, and r²SCAN+rVV10, optB88-vdW and RPBE are single points on those structures. optB88-vdW is close kin to rev-vdW-DF2, so their agreement shows little, and RPBE has no dispersion, so it binds large fragments too weakly. A star marks what is adsorbed. Each fragment is alone in its cell on a clean face, where a film that grows is crowded and rough. Energies are electronic, with no zero-point energy unless they say so. The slab is Ti60N60, with its lowest 60 atoms held, in a cell of 1.34 nm² by 25 Å, with a dipole correction. Its k-mesh is 2×2 shifted for structures and 2×2 shifted for energies, which are extrapolated from a Gaussian smearing of 0.2 eV. Each energy had a search for lower electronic states. rev-vdW-DF2's also tested for a magnet, and the other methods have spin only where it found one. Wavenumbers are with the slab held still, so by the reduced mass the stretch of a bond to one of its atoms is too low, by up to about half where that atom is much the lighter. Reactants and products are each at their lowest found, and apart, from runs that aren't among those timed here. Atoms count as bonded within 1.22 times the sum of their covalent radii plus 0.1 Å, and hollows of different stacking aren't told apart.", "search": "The learned potential PET-MAD began 18 scans and 40 guesses with the bonds half made, and refined the lowest, which it also tried at 24 other places. Another learned potential climbed from 32 copies of the lowest tops. DFT tried 1 of the lowest paths, and a lower one may exist. Moves between sites and conformers are taken to be faster than the step. One calculator jumped between all these structures, which is the likely cause of any warning on its trajectory's energy.", "known_errors": ["Against 15 barriers of small molecules on Ru, Rh, Ir and NiAl, derived from measurements (three are those of functionals that match molecular beams, one of them RPBE), the mean absolute error was 0.41 eV (46% of the mean size) in rev-vdW-DF2, 0.50 (55%) in r²SCAN+rVV10, 0.35 (39%) in optB88-vdW and 0.16 (18%) in RPBE. On average rev-vdW-DF2 put the 7 from the gas 0.56 eV (77%) too low, the 5 splittings on the surface 0.29 eV (31%) too low and the 3 recombinations 0.28 eV (22%) too high. In rev-vdW-DF2, 29 differences between them of over 0.2 eV (0.87 on average) were 58% off, and 86% had the right sign. So rev-vdW-DF2 missed our pass mark (0.2 eV and 25%, with differences under 50% off and 85% right in sign). RPBE met it. Trends between faces are barely tested. No measured case had a halogen, a precursor or a large ligand, or was on Mo or a silicide.", "In all 26 whole reactions that were checked against tabulated enthalpies (of metal halides, carbonyls and RuO₄), all four methods put the way from the gaseous precursor to the film too far uphill, by a mean 1.6 to 1.9 eV a molecule (47% to 57% of the mean size). Their spread doesn't show this error, and how it's shared among the steps is unknown.", "A random 162 steps were searched again on PET-MAD alone, about three times as hard and from another seed. In rev-vdW-DF2 its top was over 0.1 eV lower (about 14% of a typical barrier) in 24, and that much higher in 11. Only 10 of the lower ones were converged saddles that lead to the products, and those were at most 0.5 eV lower.", "As a test of the program alone, VASP made r²SCAN+rVV10 single points on the same structures for 1099 steps of smaller fragments without spin. Its barriers differed from our DFT code's by a mean 0.004 eV (0.6% of their mean size), and by at most 0.03."], "outcome": "The top is a saddle that was converged on DFT's forces, with a negative curvature along its mode. DFT relaxations from its two sides gave the structures before and after it. Those could stop at 0.05 eV/Å, so either may be a shelf and no true minimum.", "top_above_the_reactants_eV": {"r²SCAN+rVV10": 0.5, "optB88-vdW": 0.57, "RPBE": 0.73}, "reaction_energy_eV": {"r²SCAN+rVV10": -0.6, "optB88-vdW": -0.51, "RPBE": -0.22, "signs": "agree"}, "rates": {"about": "By transition-state theory, at kT/h over the highest in free energy of the top and the two sides, with no tunnelling, diffusion or count of equivalent paths. Where two fragments meet, a constant is per site, and is to be multiplied by both coverages. The adsorbate's atoms vibrate harmonically on a rigid slab, with imaginary modes and those under 50 cm⁻¹ raised to that, which understates the entropy of what is loosely bound.", "°C": [200, 300, 400], "forward": {"rev-vdW-DF2_zero_point_change_to_the_top_eV": -0.14, "rev-vdW-DF2_prefactor_over_the_top_at_300_°C_per_s": "1.1e+12", "log10_rate_constant_per_s": {"rev-vdW-DF2": [8.0, 8.7, 9.2], "r²SCAN+rVV10": [8.1, 8.8, 9.3], "optB88-vdW": [7.4, 8.2, 8.8], "RPBE": [5.7, 6.9, 7.6], "range": [2.4, 1.9, 1.7], "range_without_RPBE": [0.7, 0.6, 0.5]}}, "backward": {"rev-vdW-DF2_zero_point_change_to_the_top_eV": 0.02, "rev-vdW-DF2_prefactor_over_the_top_at_300_°C_per_s": "7.4e+12", "log10_rate_constant_per_s": {"rev-vdW-DF2": [2.9, 4.6, 5.9], "r²SCAN+rVV10": [0.9, 3.0, 4.5], "optB88-vdW": [1.2, 3.2, 4.7], "RPBE": [2.5, 4.4, 5.6], "range": [2.0, 1.6, 1.4], "range_without_RPBE": [2.0, 1.6, 1.4]}}}, "in_rev-vdW-DF2": {"apart": {"Ti(NH3)CpCl3*": "Cl to 1 Ti (×3)", "Ti(NH2)CpCl3*": "Cl to 1 Ti (×3); N to 1 Ti", "H*": "H to 1 Ti"}, "along_the_path": {"before": {"eV_against_the_top_on_the_structures_mesh": -0.36, "parting_N15–H18_Å": 1.04, "bonded": "Cl to 1 Ti (×3)"}, "top": {"eV_against_the_top_on_the_structures_mesh": 0.0, "parting_N15–H18_Å": 1.32, "bonded": "Cl to 1 Ti (×3); N to 1 Ti; H to 1 N and 1 Ti"}, "after": {"eV_against_the_top_on_the_structures_mesh": -0.35, "parting_N15–H18_Å": 1.98, "bonded": "Cl to 1 Ti (×3); N to 1 Ti; H to 1 N"}}, "at_the_top": {"bonds_to_the_slab_Å": {"Cl12–Ti(s)": [2.57], "Cl13–Ti(s)": [2.58], "Cl14–Ti(s)": [2.58], "N15–Ti(s)": [2.44], "H18–N(s)": [1.32], "H18–Ti(s)": [1.99]}, "own_bonds_Å": {"Ti1–C2": 2.39, "Ti1–C4": 2.38, "C2–C4": 1.41, "Ti1–C6": 2.33, "C4–C6": 1.42, "Ti1–C8": 2.31, "C6–C8": 1.43, "Ti1–C10": 2.34, "C2–C10": 1.42, "C8–C10": 1.42, "Ti1–Cl12": 2.42, "Ti1–Cl13": 2.5, "Ti1–Cl14": 2.51, "Ti1–N15": 2.15, "N15–H18": 1.32}, "bader_charge_e": -0.81, "bader_charges_e": {"Ti1": 1.71, "C2": -0.12, "C4": -0.12, "C6": -0.14, "C8": -0.15, "C10": -0.14, "Cl12": -0.68, "Cl13": -0.69, "Cl14": -0.69, "N15": -1.22}, "work_function_eV": {"clean": 3.18, "with_it": 3.52}, "d_band_centre_of_the_bonded_atoms_when_clean_eV": 0.79, "moment_of_the_cell_μB": 0.92, "largest_move_of_a_slab_atom_Å": 0.13, "wavenumbers_cm-1": "1296i 44 54 57 77 93 102 106 150 164 182 198 201 213 229 260 286 308 323 365 401 427 541 593 598 709 773 788 798 808 824 832 873 899 1005 1010 1054 1058 1125 1251 1253 1356 1365 1400 1426 1431 1558 3133 3139 3149 3155 3164 3355 3466", "structure_Å": "Ti1 0.00 0.00 3.38; C2 0.64 1.02 5.44; H3 1.31 1.88 5.43; C4 1.03 -0.33 5.50; H5 2.06 -0.70 5.55; C6 -0.13 -1.14 5.41; H7 -0.16 -2.22 5.38; C8 -1.26 -0.27 5.30; H9 -2.29 -0.58 5.19; C10 -0.77 1.07 5.31; H11 -1.37 1.97 5.22; Cl12 1.93 -1.16 2.51; Cl13 1.10 2.08 2.53; Cl14 -1.31 -1.96 2.52; N15 -1.56 0.93 2.22; H16 -2.46 0.48 2.40; H17 -1.58 1.94 2.39; H18 -0.84 0.50 1.19; Ti(s) 1.63 -0.98 -0.03; Ti(s) 0.91 2.00 -0.05; Ti(s) -1.34 -1.75 -0.05; Ti(s) -2.12 1.27 -0.13; N(s) -0.25 0.14 0.07"}}, "notes": ["Whatever has over nine atoms other than H is in a wider cell than the rest. Each energy is taken against its own cell's clean slab."], "run_times": ["a search for a fragment's poses with the learned potential PET-MAD (138 atoms): 1,466 s on 16 vCPUs (Intel Xeon).", "a search for a step's saddles with the learned potential PET-MAD (138 atoms): 1,371 s on 16 vCPUs (Intel Xeon).", "rev-vdW-DF2 search for a saddle and its ends in our DFT code, with the learned potential PET-MAD choosing the steps (138 atoms): 1,108 s on 16 vCPUs (AMD EPYC).", "rev-vdW-DF2 relaxation of a slab in our DFT code (120 atoms): 53 s on 16 vCPUs (AMD EPYC).", "rev-vdW-DF2 single point on a slab in our DFT code, with a search for lower electronic states, 3 runs (120 to 138 atoms): 85 to 1,201 s each on 16 vCPUs (AMD EPYC, Intel Xeon).", "r²SCAN+rVV10 single point on a slab in our DFT code, with a search for lower electronic states, 2 runs (120 to 138 atoms): 297 to 483 s each on 16 vCPUs (AMD EPYC, Intel Xeon).", "optB88-vdW single point on a slab in our DFT code, with a search for lower electronic states, 2 runs (120 to 138 atoms): 63 to 868 s each on 16 vCPUs (AMD EPYC, Intel Xeon).", "RPBE single point on a slab in our DFT code, with a search for lower electronic states, 2 runs (120 to 138 atoms): 45 to 463 s each on 16 vCPUs (Intel Xeon).", "searches for saddles and their ends with a learned potential, and not DFT (138 atoms): 20 s on one shared H100.", "rev-vdW-DF2 force constants of an adsorbate by finite differences in our DFT code, 3 runs (138 atoms): 1,321 to 7,186 s each on 16 vCPUs (AMD EPYC, Intel Xeon)."]}